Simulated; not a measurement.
{"formula": "BaAg6Ga2", "space_group": "P4/mmm", "property": "relaxed structure and formation energy", "method": {"name": "r²SCAN", "program": "dft", "known_error": "On alloys and other crystals with few anions or none in our tests, it missed measured formation enthalpies by 0.05 eV per atom and volumes by 1.5% on average. Its competing phases and elements may have used any of our builds. Put on one zero, their energies agreed within 0.13 meV per atom in nine of ten, but about one magnetic run in fifty ended in another state."}, "notes": ["A learned potential took the relaxation's first steps, and DFT finished it. No distortion of lower symmetry was looked for, except any that an order of spins or orbitals brings, so the crystal may be unstable against one.", "The hull is built from a list of measured and predicted phases of these elements, in the same method. Most of those were relaxed by a learned potential and then loosely by DFT, which in a few left the potential's cell as it was.", "In our tests the cohesive energies of 22 transition metals missed by 0.4 eV per atom on average, and a compound carries its elements' errors in proportion.", "The states at the Fermi level are averaged over about 0.1 eV.", "A label such as Ag1 counts that element's sites, in the structure's order.", "The formation energy is relative to bcc Ba, fcc Ag and α-Ga.", "Our list of phases has no other structure of this formula, so none was compared."], "structure": {"cell": {"a": 4.774, "c": 8.213}, "sites": [["Ba", "1a", 0, 0, 0], ["Ag", "1b", 0, 0, 0.5], ["Ag", "1d", 0.5, 0.5, 0.5], ["Ag", "4i", 0, 0.5, 0.3114], ["Ga", "2h", 0.5, 0.5, 0.1587]], "relaxed_in": "r²SCAN", "before_relaxation": {"source": "a calculated one from the Alexandria database", "space_group": "P4/mmm", "cell": {"a": 4.624, "c": 8.965}, "sites": [["Ba", "1a", 0, 0, 0], ["Ag", "1b", 0, 0, 0.5], ["Ag", "1d", 0.5, 0.5, 0.5], ["Ag", "4i", 0, 0.5, 0.3061], ["Ga", "2h", 0.5, 0.5, 0.1535]]}}, "values": {"formation_energy_eV_per_atom": -0.163, "energy_above_hull_meV_per_atom": 36, "cohesive_energy_eV_per_atom": 2.93, "band_gap_eV": 0.0, "states_at_fermi_level_per_eV_per_atom": 0.38, "unenhanced_sommerfeld_coefficient_mJ_per_K2_per_mol_of_atoms": 0.9, "density_g_per_cm3": 8.2, "volume_Å3_per_atom": 20.8, "magnetic_order": "none", "dimensions_of_bonding": 3, "is_polar": false, "nearest_neighbours_Å": {"Ga–Ga": 2.61, "Ag–Ga": 2.7, "Ag–Ag": 2.85, "Ba–Ag": 3.5}, "neighbours": {"Ba": "8 Ag at 3.50 Å and 8 Ga at 3.62 Å", "Ag1": "12 Ag (8 at 2.85 and 4 at 3.38 Å)", "Ag2": "2 Ga at 2.80 Å and 12 Ag (8 at 2.85 and 4 at 3.38 Å)", "Ag3": "2 Ga at 2.70 Å, 9 Ag (4 at 2.85, 1 at 3.10 and 4 at 3.38 Å) and 2 Ba at 3.50 Å", "Ga": "1 Ga at 2.61 Å, 5 Ag (4 at 2.70 and 1 at 2.80 Å) and 4 Ba at 3.62 Å"}, "lowest_mixture_of_other_formulas": [{"formula": "BaAg13", "space_group": "Fm-3c", "share_of_atoms": 0.691, "formation_energy_eV_per_atom": -0.075, "structure_is_by_analogy": true}, {"formula": "BaGa4", "space_group": "I4/mmm", "share_of_atoms": 0.185, "formation_energy_eV_per_atom": -0.509, "structure_is_from": "the Materials Project"}, {"formula": "BaAgGa3", "space_group": "Cmcm", "share_of_atoms": 0.123, "formation_energy_eV_per_atom": -0.433, "structure_is_by_analogy": true}], "energy_above_that_mixture_meV_per_atom": 36}, "notes_on_the_results": {"notes": ["No lower state came from starting with parallel or opposed spins."]}, "run_times": {"relaxation_and_ground_state": ["The learned potential PET-MAD, first guess at the structure, which DFT may not use (9 atoms): 14 s on 4 vCPUs (AMD EPYC).", "r²SCAN single point, 12 runs: from 5 s (9 atoms, 192 k-points, light settings) to 78 s (18 atoms, 128 k-points, spin-polarised, light settings) on 4 vCPUs, summing to 4.5 min.", "r²SCAN relaxation, 3 runs (9 atoms): from 15 s (192 k-points, 2 steps) to 25 s (486 k-points, 6 steps) on 4 vCPUs, summing to 56 s.", "r²SCAN single point with band energies (9 atoms, 256 k-points, bands at 126 k-points): 31 s on 4 vCPUs (Intel Xeon 6975P-C).", "Together these used 25 vCPU-minutes."]}}